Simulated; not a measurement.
{"material": "amorphous Sb₂₇Se₃₈Te₃₅", "family": "infrared chalcogenide glasses", "design": {"base": "Sb", "second": "Se", "second_percent": 38, "third": "Te", "third_percent": 35, "fourth": null, "fourth_percent": 0}, "nominal_atomic_percent": {"Sb": 27.0, "Se": 38.0, "Te": 35.0}, "method": "One cell of this glass. A learned potential (a NEP) made a melt of about 100 atoms at 1400 K. The DFT code then cooled it on r²SCAN+rVV10's own forces, from 1200 to 300 K at 14 K/ps under 0.3 GPa, at Γ, with large-core PAW datasets, a cutoff of 300 eV, a smearing of 0.15 eV, steps of 10 fs and a loose convergence of the electrons. It then relaxed the atoms and the volume at 0 K, with its usual datasets. One cell's values scatter about the glass's. The load was chosen to bring six trial glasses near their measured densities when a learned potential cooled them. So fast a quench leaves more disorder than a real glass has, and the composition may really crystallise or unmix. The DFT code calculated the cells in r²SCAN+rVV10 at Γ, without spin. A cell counts as relaxed if no force is over 0.15 eV/Å. A learned potential proposes how the ions follow a strain or a field, and directions in which it slides are pinned. That can leave one cell's modulus a fifth too high. The moduli are Voigt's averages, an upper bound. Neighbours are counted within 0.4 Å of the sum of their covalent radii but not across four-membered rings, and their means are over the atoms. The mean bond length averages each kind of bond's median. The formation energy is from the elements' crystals, in the same build and at the same cutoff but on their own k-meshes, with no correction. The electrons' responses are plain r²SCAN's. ε∞ and the Born charges are by perturbation theory, on a shifted 2×2×2 mesh. The spectrum is the DFT code's, of independent electrons on a 2×2×2 mesh, with the empty bands raised by HSE06's shift. Tauc's line is fitted where α is 100,000 to 400,000 per cm. The index is at 1550 nm, from that spectrum alone. The index leaves out the defects' absorption, below the Tauc gap or under 0.25 eV in r²SCAN. From that cut up to the foot of the range of Tauc's fit, or to 0.2 eV above the cut if that is higher, ε₂ is capped by a curve of Tauc's form, (1 − cut/E)², which is scaled to meet the spectrum there, so that ε₂ falls to zero with no step. That shape is a choice. The cut, and the share of ε₂ that the cap keeps, are the whole glass's. A nearly gapless cell's index can be a fifth from the others'. In plain r²SCAN this cell's gap is 0.87 eV at Γ, but 0.69 eV on the spectrum's mesh, so a gap at Γ overstates its band gap.", "check_against_measurements": "None of these values has been checked against measurements.", "atoms_in_the_cell": {"Sb": 28, "Se": 39, "Te": 36}, "density_g_per_cm3": 5.383, "youngs_modulus_gpa": null, "mean_coordination": 2.466, "mean_bond_length_angstrom": 2.699, "formation_energy_ev_per_atom": -0.058, "static_dielectric_constant": 25.091, "refractive_index": 3.647, "tauc_gap_ev": 1.087, "bulk_modulus_gpa": null, "shear_modulus_gpa": null, "electronic_dielectric_constant": 12.721, "hse06_gap_between_levels_at_gamma_ev": 1.192, "failures": [], "structure_relaxed_by_dft": {"cubic_cell_side_angstrom": 15.065, "positions_angstrom": {"Sb": [[7.758, 7.877, 5.096], [12.671, 13.569, 2.796], [5.322, 7.274, 9.893], [1.804, 13.708, 3.148], [9.628, 9.17, 1.559], [9.353, 13.372, 0.426], [11.218, 10.33, 11.348], [5.108, 12.691, 11.795], [11.622, 8.73, 5.461], [12.939, 7.207, 14.457], [10.346, 13.409, 8.255], [14.112, 10.443, 0.995], [2.63, 10.849, 9.614], [2.348, 8.032, 12.308], [9.775, 0.958, 2.954], [1.447, 10.634, 4.28], [14.368, 1.526, 1.62], [7.618, 3.968, 4.509], [2.515, 5.758, 6.357], [6.587, 8.461, 14.81], [12.022, 4.247, 6.506], [13.436, 0.523, 6.487], [5.31, 12.796, 4.512], [3.795, 4.047, 11.664], [8.397, 3.471, 8.196], [14.439, 12.207, 7.843], [0.281, 4.898, 9.887], [3.007, 3.454, 3.824]], "Se": [[1.33, 5.418, 12.241], [0.104, 12.781, 0.417], [2.273, 8.156, 9.756], [14.08, 9.426, 13.638], [0.395, 14.598, 7.821], [6.56, 11.011, 0.396], [0.167, 11.417, 10.214], [11.571, 0.607, 8.337], [9.193, 2.401, 5.901], [10.727, 4.463, 8.733], [10.966, 0.351, 0.71], [9.899, 6.9, 6.181], [11.312, 11.848, 1.366], [4.165, 8.17, 0.521], [4.78, 7.107, 12.417], [1.374, 9.513, 1.683], [11.847, 12.595, 10.257], [1.276, 10.624, 7.069], [14.15, 2.906, 7.212], [3.184, 11.01, 12.3], [0.828, 8.236, 5.035], [10.739, 14.097, 4.445], [7.113, 8.957, 7.372], [2.816, 3.094, 6.431], [0.634, 4.895, 4.599], [11.557, 10.253, 7.576], [5.086, 4.807, 0.905], [7.759, 14.315, 2.145], [0.84, 1.023, 3.677], [10.674, 7.483, 13.312], [7.83, 7.297, 1.794], [1.355, 0.66, 14.83], [12.372, 2.278, 3.52], [6.115, 12.453, 7.028], [2.488, 2.404, 10.027], [3.065, 13.7, 5.431], [13.512, 3.288, 10.798], [6.902, 5.105, 6.7], [4.414, 4.91, 9.285]], "Te": [[7.454, 14.615, 6.604], [0.793, 6.835, 2.814], [13.49, 7.107, 9.795], [8.49, 2.504, 12.18], [11.953, 4.778, 2.766], [11.962, 5.348, 12.025], [9.045, 14.104, 12.368], [5.373, 1.478, 6.898], [13.116, 15.035, 12.64], [4.587, 9.98, 4.112], [6.942, 10.99, 10.302], [6.545, 2.761, 0.737], [3.982, 10.815, 1.019], [5.134, 0.942, 14.236], [14.825, 12.944, 12.891], [7.607, 5.004, 12.943], [15.012, 2.008, 12.905], [13.573, 6.662, 7.065], [3.886, 13.865, 9.55], [9.256, 10.207, 4.213], [0.312, 4.123, 0.981], [8.022, 6.331, 10.536], [4.37, 5.939, 4.214], [4.151, 13.9, 1.649], [2.093, 0.21, 11.307], [12.068, 7.874, 2.146], [8.212, 14.549, 9.756], [13.594, 11.441, 4.442], [10.086, 8.872, 9.199], [5.904, 1.651, 11.54], [11.478, 3.207, 13.892], [5.688, 1.818, 4.156], [10.05, 4.461, 0.786], [4.589, 9.124, 6.852], [2.774, 2.851, 0.122], [8.622, 11.208, 12.465]]}}, "notes_on_the_results": {"why_null": "Values of youngs_modulus_gpa, bulk_modulus_gpa and shear_modulus_gpa that aren't known to be sound are left out."}, "run_times": ["melt and quench on a learned NEP in LAMMPS, and an anneal on PET-MAD-S 1.6, of which only 4 hot melts are used here, 6 runs (97 to 103 atoms): 1,149 to 1,258 s each on 4 vCPUs (AMD EPYC).", "r²SCAN+rVV10 dynamics in the DFT code, for one of a quench's four stages, 16 runs (97 to 103 atoms): 192 to 333 s each on one H100.", "r²SCAN+rVV10 relaxation, 4 runs (97 to 103 atoms): 354 to 812 s each on 8 vCPUs (Intel Xeon).", "r²SCAN optical spectrum and HSE06 levels in the DFT code, 4 runs (97 to 103 atoms): 133 to 962 s each on 16 vCPUs (AMD EPYC, Intel Xeon).", "r²SCAN+rVV10 elastic constants in the DFT code, with the ions' moves proposed by the learned potential PET-MAD-S 1.6, 4 runs (97 to 103 atoms): 232 to 401 s each on 16 vCPUs (AMD EPYC, Intel Xeon).", "r²SCAN response to a field in the DFT code, 4 runs (97 to 103 atoms): 24 to 29 s each on one H100.", "r²SCAN+rVV10 force constants in the DFT code, along moves proposed by the learned potential PET-MAD-S 1.6, 4 runs (97 to 103 atoms): 155 to 253 s each on 16 vCPUs (AMD EPYC, Intel Xeon)."]}